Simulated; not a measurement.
{"formula": "C12H10Br2N2Zn", "space_group": "P-1", "property": "band gap under pressure", "method": {"name": "r²SCAN+rVV10, from cells of slightly less and more volume with the shape and atoms relaxed, at 0 K", "program": "dft", "known_error": "In our tests of r²SCAN on nine mostly stiff crystals without moments, the gap's dE/d ln V was on average 1.0 eV from the measured one and its dE/dP 7 meV per GPa, though a soft crystal's error per GPa can be many times that."}, "notes": ["Its molecules, chains or layers are only weakly bound to one another, so the modulus, and any slope per GPa, is rough.", "The remaining notes are on the crystal's structure and ground state.", "In a crystal of molecules, the gap in r²SCAN+rVV10 was typically 35 to 45% narrower than by G₀W₀ in our tests."], "caution": "Some of these results are doubtful; see the notes after them.", "values": {"gap_slope_with_pressure_meV_per_GPa": -74.7, "gap_slope_with_log_volume_eV": 0.86, "least_direct_gap_slope_with_log_volume_eV": 0.58, "hydrostatic_bulk_modulus_GPa": 11.5}, "structure": {"cell": {"a": 7.673, "b": 8.737, "c": 10.043, "alpha": 103.2, "beta": 100.6, "gamma": 98.32}, "sites": [["N", "2i", 0.1803, 0.0805, 0.2991], ["N", "2i", 0.251, 0.9469, 0.051], ["H", "2i", 0.1121, 0.5177, 0.39], ["H", "2i", 0.1194, 0.3553, 0.5693], ["H", "2i", 0.1588, 0.0747, 0.4993], ["H", "2i", 0.1506, 0.3894, 0.1524], ["H", "2i", 0.2275, 0.1613, -0.0044], ["H", "2i", 0.2608, 0.0446, 0.8093], ["H", "2i", 0.3434, 0.6707, 1.0158], ["H", "2i", 0.3444, 0.8892, 0.603], ["H", "2i", 0.428, 0.5162, 0.8061], ["H", "2i", 0.4267, 0.6261, 0.5987], ["Zn", "2i", 0.215, 0.8531, 0.2172], ["C", "2i", 0.129, 0.3942, 0.3648], ["C", "2i", 0.1322, 0.3055, 0.4632], ["C", "2i", 0.1559, 0.1478, 0.4253], ["C", "2i", 0.152, 0.3239, 0.2321], ["C", "2i", 0.1808, 0.1675, 0.2037], ["C", "2i", 0.2215, 0.0911, 0.0718], ["C", "2i", 0.2959, 0.8668, 0.9273], ["C", "2i", 0.2958, 0.9289, 0.8103], ["C", "2i", 0.3433, 0.7179, 0.9248], ["C", "2i", 0.3417, 0.8409, 0.693], ["C", "2i", 0.3905, 0.6314, 0.8072], ["C", "2i", 0.3889, 0.6924, 0.6908], ["Br", "2i", 0.0671, 0.3222, 0.8324], ["Br", "2i", 0.4502, 0.7574, 0.3342]], "relaxed_in": "r²SCAN+rVV10", "starting_structure": "a measured one from the Crystallography Open Database"}, "ground_state": {"method": "r²SCAN+rVV10", "program": "dft", "energy_above_hull_meV_per_atom": 202, "band_gap_eV": 2.18, "magnetic_order": "none"}, "notes_on_the_results": {"notes": ["With 2% less and more volume (steps of 0.02 in ln V), and the shape and atoms relaxed, the pressure changes by +0.25 and −0.21 GPa, which is a bulk modulus of 11.5 GPa. Each 1% of volume changes a by 0.38%, b by 0.26% and c by 0.23%, and the angles too.", "The r²SCAN+rVV10 gap changes by −17 meV when squeezed and by +18 meV when stretched, so dE/d ln V is 0.86 eV and dE/dP is −74.7 meV per GPa.", "The least direct gap changes by −11 meV when squeezed and by +12 meV when stretched, so its dE/d ln V is 0.58 eV and its dE/dP is −50.5 meV per GPa.", "A slope of under 1 eV in the volume is within the method's error, so even its sign is unsure."]}, "run_times": {"this_property": ["r²SCAN+rVV10 relaxation in a fixed cell, 11 runs (54 atoms, 75 k-points): from 54 s (4 steps) to 2.9 min (10 steps) on 16 vCPUs (Intel Xeon), summing to 18 min.", "r²SCAN+rVV10 single point with band energies, 3 runs (54 atoms, 18 k-points, bands at 66 k-points): 29 to 35 s each on 16 vCPUs (Intel Xeon), summing to 98 s.", "Together these used 5.2 vCPU-hours."]}}